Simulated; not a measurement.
{"formula": "SrFe2(PO4)2·2H2O", "space_group": "C2/m", "property": "effective masses", "method": {"name": "r²SCAN+U without spin–orbit coupling or phonons, as the bare bands' conductivity masses, averaged over each edge's carriers at 300 K", "program": "The DFT code and BoltzTraP2 26.3.1"}, "notes": ["A carrier's mass is the harmonic mean over directions.", "The distance to the next band is the least at one k-point, among the states within 0.1 eV of the edge.", "The moments are held in their order, which a real crystal may have lost at 300 K. Another order, even of nearly the same energy, can halve or double a heavy mass.", "Values are capped at 50 mₑ. A heavier mass is only rough, and the interpolation's noise can make it far too light.", "These masses can depend strongly on the U, and with the same U two codes differed by a quarter in one of our tests. Real carriers in such a crystal may hop as small polarons, which are left out.", "The remaining notes are on the crystal's structure and ground state.", "In our tests on oxides, the gap in r²SCAN with a U missed measured ones by 0.5 eV on average, and was about as often too wide as too narrow.", "r²SCAN+U can choose the wrong magnetic order, or give one to a crystal that really has none."], "caution": "Some of these results are doubtful; see the notes after them.", "structure": {"cell": {"a": 8.97, "b": 6.174, "c": 7.582, "beta": 115.25}, "sites": [["Sr", "2a", 0, 0, 0], ["Fe", "4f", 0.25, 0.25, 0.5], ["H", "4i", 0.0679, 0, 0.6377], ["H", "4i", 0.2469, 0, 0.7931], ["P", "4i", 0.4122, 0, 0.218], ["O", "4i", 0.1778, 0, 0.6444], ["O", "4i", 0.2915, 0, 1.0033], ["O", "4i", 0.3037, 0, 0.3336], ["O", "8j", 0.0222, 0.2944, 0.2677]], "relaxed_in": "r²SCAN+U (U = 2.5 eV on Fe)", "starting_structure": "a calculated one from the Open Quantum Materials Database"}, "values": {"electron_mass_mₑ": 33, "electron_masses_by_direction_mₑ": {"along b": 20, "along c": 38, "normal to the bc plane": "over 50"}, "electron_density_of_states_mass_mₑ": 10, "effective_density_of_conduction_states_at_300_K_per_cm3": 7.9e+20, "distance_to_the_next_conduction_band_of_its_spin_eV": 0.0, "hole_mass_mₑ": 41, "hole_masses_by_direction_mₑ": {"along b": 22, "at 4° from a": 42, "at 4° from the normal to the ab plane": "over 50"}, "hole_density_of_states_mass_mₑ": 18, "effective_density_of_valence_states_at_300_K_per_cm3": 2e+21, "distance_to_the_next_valence_band_of_its_spin_eV": 0.0}, "ground_state": {"method": "r²SCAN+U", "program": "dft", "energy_above_hull_meV_per_atom": 19, "magnetic_order": "antiferromagnetic"}, "notes_on_the_results": {"notes": ["Electrons: 20.0 mₑ along b, 38.2 along c and 71 normal to the bc plane, with a harmonic mean of 33.3. Their density-of-states mass, with all bands and valleys, is 9.96 mₑ. At the edge's own wavevector, the next band of its spin lies 0.04 eV higher. Among the states within 0.1 eV of the edge, that vertical distance falls to zero.", "Holes: 22.4 mₑ along b, 41.6 at 4° from a and 250 at 4° from the normal to the ab plane, with a harmonic mean of 41.2. Their density-of-states mass, with all bands and valleys, is 18.3 mₑ. At the edge's own wavevector, the next band of its spin lies 0.07 eV lower. Among the states within 0.1 eV of the edge, that vertical distance falls to zero.", "The magnetic cell is twice as large as the crystal's primitive cell. That folds the bands, so the next band can be the same one, brought from another wavevector.", "A check of the slopes at some points suggests that the interpolation makes the holes about 8% too heavy."], "on_the_method": {"known_error": "We have no test on magnets or on bands as narrow as its electrons' and holes', whose masses depend strongly on the functional and the U, and whose real carriers often hop as small polarons."}}, "run_times": {"this_property": ["r²SCAN+U single point with band energies, 4 runs (38 atoms, 120 k-points, spin-polarised): from 43 s (bands at 50 k-points) to 5.3 min (bands at 320 k-points) on 16 vCPUs (Intel Xeon), summing to 9.8 min.", "BoltzTraP2, band interpolation and Boltzmann transport (38 atoms, 14 bands, 63 irreducible k-points): 5 s on 4 vCPUs (AMD EPYC).", "Together these used 2.6 vCPU-hours."]}}